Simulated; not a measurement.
{"step": "Ni(Me-amd)2* → Ni(CH3NC(CH3)NCH2)(Me-amd)* + H*", "abbreviations": {"Me-amd": "N,N'-dimethylacetamidinate, C4H9N2"}, "face": "Ni(111)", "about": "Part of a network of reactions for the thermal atomic layer deposition of Ni on itself. The slab was cut from the crystal at rev-vdW-DF2's lattice (a = 3.497 Å), and is 6.1 Å thick, with its lowest 50% of atoms held. It's a magnet in rev-vdW-DF2, with up to 0.7 μB on an atom, and the learned potentials that proposed its structures take no spin. In rev-vdW-DF2's tests of this slab with Cl, CO and an adatom, a finer k-mesh than the energies' moved an energy of adsorption by up to 0.01 eV (0.8%), a wider cell (where the site was the same) by 0.007 eV (0.4%), and more held layers by 0.01 eV (0.6%), where the percentages are of those energies' mean size. r²SCAN+rVV10 makes the clean slab a stronger magnet than rev-vdW-DF2 does (0.81 μB an atom against 0.65), and can stand apart on it: counted from CH₄ and H₂, it puts a C atom 0.48 eV higher, against at most 0.13 on the pure metals without spin.", "method": "Plane-wave PAW DFT in our DFT code. rev-vdW-DF2 made the structures and vibrations, from starts that learned potentials proposed, and r²SCAN+rVV10, optB88-vdW and RPBE are single points on those structures. optB88-vdW is close kin to rev-vdW-DF2, so their agreement shows little, and RPBE has no dispersion, so it binds large fragments too weakly. A star marks what is adsorbed. Each fragment is alone in its cell on a clean face, where a film that grows is crowded and rough. Energies are electronic, with no zero-point energy unless they say so. The slab is Ni100, with its lowest 50 atoms held, in a cell of 1.32 nm² by 22.5 Å, with a dipole correction. Its k-mesh is 2×2 shifted for structures and 2×2 shifted for energies, which are extrapolated from a Gaussian smearing of 0.2 eV. Each energy had a search for lower electronic states. rev-vdW-DF2's also tested for a magnet, and the other methods have spin only where it found one. Wavenumbers are with the slab held still, so by the reduced mass the stretch of a bond to one of its atoms is too low, by up to about half where that atom is much the lighter. Reactants and products are each at their lowest found, and apart, from runs that aren't among those timed here. For a metal complex that any cycle doses, a whole silane, H2, O2, O3 and N2O, that is only among the forms in which it lands from the gas. Free molecules and solids were relaxed in rev-vdW-DF2 too, in cells and meshes of their own, and each method has one cutoff for them and the slab. Atoms count as bonded within 1.22 times the sum of their covalent radii plus 0.1 Å, and hollows of different stacking aren't told apart.", "search": "The learned potential PET-MAD began 18 scans and 40 guesses with the bonds half made, and refined the lowest, which it also tried at 24 other places. Another learned potential climbed from 32 copies of the lowest tops. DFT tried 1 of the lowest paths, and a lower one may exist. Moves between sites and conformers are taken to be faster than the step. One calculator jumped between all these structures, which is the likely cause of any warning on its trajectory's energy.", "known_errors": ["Against 15 barriers of small molecules on Ru, Rh, Ir and NiAl, derived from measurements (three are those of functionals that match molecular beams, one of them RPBE), the mean absolute error was 0.41 eV (46% of the mean size) in rev-vdW-DF2, 0.50 (55%) in r²SCAN+rVV10, 0.35 (39%) in optB88-vdW and 0.16 (18%) in RPBE. On average rev-vdW-DF2 put the 7 from the gas 0.56 eV (77%) too low, the 5 splittings on the surface 0.29 eV (31%) too low and the 3 recombinations 0.28 eV (22%) too high. In rev-vdW-DF2, 29 differences between them of over 0.2 eV (0.87 on average) were 58% off, and 86% had the right sign. So rev-vdW-DF2 missed our pass mark (0.2 eV and 25%, with differences under 50% off and 85% right in sign). RPBE met it. Trends between faces are barely tested. No measured case had a halogen, a precursor or a large ligand, or was on Mo or a silicide.", "In all 26 whole reactions that were checked against tabulated enthalpies (of metal halides, carbonyls and RuO₄), all four methods put the way from the gaseous precursor to the film too far uphill, by a mean 1.6 to 1.9 eV a molecule (47% to 57% of the mean size). Their spread doesn't show this error, and how it's shared among the steps is unknown.", "A random 162 steps were searched again on PET-MAD alone, about three times as hard and from another seed. In rev-vdW-DF2 its top was over 0.1 eV lower (about 14% of a typical barrier) in 24, and that much higher in 11. Only 10 of the lower ones were converged saddles that lead to the products, and those were at most 0.5 eV lower.", "As a test of the program alone, VASP made r²SCAN+rVV10 single points on the same structures for 1099 steps of smaller fragments without spin. Its barriers differed from our DFT code's by a mean 0.004 eV (0.6% of their mean size), and by at most 0.03."], "outcome": "The top is a saddle that was converged on DFT's forces, with a negative curvature along its mode. DFT relaxations from its two sides gave the structures before and after it. Those could stop at 0.05 eV/Å, so either may be a shelf and no true minimum.", "top_above_the_reactants_eV": {"rev-vdW-DF2": 0.6, "r²SCAN+rVV10": 0.65, "optB88-vdW": 0.7, "RPBE": 0.75, "range": "0.15 eV, 22% of their mean size (0.10 eV without RPBE)"}, "top_above_the_free_molecule_eV": {"rev-vdW-DF2": -2.76, "r²SCAN+rVV10": -3.16, "optB88-vdW": -2.67, "RPBE": 1.04, "range": "4.20 eV, 174% of their mean size (0.49 eV without RPBE)", "signs": "differ, but only by RPBE's"}, "reaction_energy_eV": {"rev-vdW-DF2": -0.22, "r²SCAN+rVV10": -0.15, "optB88-vdW": -0.14, "RPBE": -0.05, "range": "0.17 eV, 121% of their mean size (0.08 eV without RPBE)", "signs": "agree"}, "rates": {"about": "By transition-state theory, at kT/h over the highest in free energy of the top and the two sides, with no tunnelling, diffusion or count of equivalent paths. Where two fragments meet, a constant is per site, and is to be multiplied by both coverages. The adsorbate's atoms vibrate harmonically on a rigid slab, with imaginary modes and those under 50 cm⁻¹ raised to that, which understates the entropy of what is loosely bound.", "°C": [200, 300, 400], "forward": {"rev-vdW-DF2_zero_point_change_to_the_top_eV": -0.16, "rev-vdW-DF2_prefactor_over_the_top_at_300_°C_per_s": "7.3e+12", "log10_rate_constant_per_s": {"rev-vdW-DF2": [8.1, 9.0, 9.6], "r²SCAN+rVV10": [7.5, 8.5, 9.2], "optB88-vdW": [7.0, 8.1, 8.9], "RPBE": [6.5, 7.7, 8.5], "range": [1.6, 1.3, 1.1], "range_without_RPBE": [1.1, 0.9, 0.7]}}, "backward": {"rev-vdW-DF2_zero_point_change_to_the_top_eV": -0.02, "rev-vdW-DF2_prefactor_over_the_top_at_300_°C_per_s": "1.4e+13", "log10_rate_constant_per_s": {"rev-vdW-DF2": [4.5, 6.1, 7.2], "r²SCAN+rVV10": [4.8, 6.3, 7.4], "optB88-vdW": [4.3, 5.9, 7.0], "RPBE": [4.8, 6.3, 7.4], "range": [0.5, 0.4, 0.4], "range_without_RPBE": [0.5, 0.4, 0.4]}}, "from_the_gas": {"about": "Of an ideal gas that is trapped at every collision, and then either leaves or takes this step, on 15 sites a nm².", "collisions_per_site_and_s_at_10_Pa": [5300.0, 4800.0, 4500.0], "log10_chance_per_collision": {"rev-vdW-DF2": [0.0, 0.0, 0.0], "r²SCAN+rVV10": [0.0, 0.0, 0.0], "optB88-vdW": [0.0, 0.0, 0.0], "RPBE": [-21.2, -19.5, -18.2], "range": [21.2, 19.5, 18.2], "range_without_RPBE": [0.0, 0.0, 0.0]}}}, "in_rev-vdW-DF2": {"apart": {"Ni(Me-amd)2*": "Ni to 2 Ni; N to 1 Ni (×4); C to 1 Ni (×2)", "Ni(CH3NC(CH3)NCH2)(Me-amd)*": "Ni to 2 Ni; C to 1 Ni (×3); N to 1 Ni (×4)", "H*": "H to 3 Ni"}, "along_the_path": {"before": {"eV_against_the_top_on_the_structures_mesh": -0.61, "parting_C17–H19_Å": 1.11, "bonded": "Ni to 2 Ni; N to 1 Ni (×4); C to 1 Ni (×2)"}, "top": {"eV_against_the_top_on_the_structures_mesh": 0.0, "parting_C17–H19_Å": 1.52, "bonded": "Ni to 2 Ni; N to 1 Ni (×4); C to 1 Ni (×3); H to 1 Ni"}, "after": {"eV_against_the_top_on_the_structures_mesh": -0.66, "parting_C17–H19_Å": 2.38, "bonded": "Ni to 2 Ni; N to 1 Ni (×4); C to 1 Ni (×3); H to 3 Ni"}}, "at_the_top": {"bonds_to_the_slab_Å": {"Ni1–Ni(s)": [2.46, 2.54], "N6–Ni(s)": [1.93], "C7–Ni(s)": [2.03], "N12–Ni(s)": [1.97], "C17–Ni(s)": [2.13], "H19–Ni(s)": [1.53], "N21–Ni(s)": [2.0], "C22–Ni(s)": [2.0], "N27–Ni(s)": [1.95]}, "own_bonds_Å": {"Ni1–N6": 1.94, "C2–N6": 1.47, "N6–C7": 1.45, "C7–C8": 1.51, "Ni1–N12": 1.88, "C7–N12": 1.44, "N12–C13": 1.46, "Ni1–N21": 1.94, "C17–N21": 1.42, "N21–C22": 1.45, "C22–C23": 1.51, "Ni1–N27": 1.95, "C22–N27": 1.45, "N27–C28": 1.47}, "bader_charge_e": -0.62, "bader_charges_e": {"Ni1": 0.74, "C2": 0.32, "N6": -0.96, "C7": 0.51, "C8": 0.02, "N12": -0.97, "C13": 0.32, "C17": 0.25, "N21": -1.01, "C22": 0.52, "C23": 0.02, "N27": -0.97, "C28": 0.32}, "work_function_eV": {"clean": 5.34, "with_it": 3.71}, "d_band_centre_of_the_bonded_atoms_when_clean_eV": -1.46, "moment_of_the_cell_μB": {"clean": 64.57, "with_it": 61.54}, "largest_move_of_a_slab_atom_Å": 0.19, "wavenumbers_cm-1": "973i 88 91 101 131 158 167 170 186 194 205 228 240 244 247 253 269 276 290 299 311 324 331 334 359 374 390 437 453 472 521 533 542 556 573 579 710 720 834 835 854 988 992 1011 1022 1065 1071 1075 1081 1083 1090 1115 1120 1133 1169 1175 1188 1221 1233 1338 1339 1375 1380 1383 1399 1402 1403 1408 1416 1419 1426 1427 1429 1438 1446 1823 2852 2878 2881 2891 2892 2929 2947 2948 2950 3000 3002 3012 3013 3025 3032 3036 3038", "structure_Å": "Ni1 0.00 0.00 2.11; C2 2.39 -1.62 2.94; H3 1.86 -2.57 2.79; H4 3.46 -1.80 2.74; H5 2.26 -1.29 3.99; N6 1.83 -0.63 2.01; C7 2.37 0.72 2.02; C8 3.43 1.07 3.04; H9 4.30 0.41 2.92; H10 3.04 0.96 4.07; H11 3.78 2.10 2.91; N12 1.15 1.48 1.98; C13 1.08 2.72 2.75; H14 0.12 3.22 2.56; H15 1.19 2.52 3.83; H16 1.88 3.43 2.44; C17 -1.35 -2.83 2.16; H18 -1.99 -3.03 3.02; H19 -2.19 -3.85 1.41; H20 -0.36 -3.30 2.28; N21 -1.25 -1.45 1.83; C22 -2.42 -0.62 1.96; C23 -3.47 -0.99 2.98; H24 -3.90 -1.98 2.76; H25 -3.04 -1.00 4.00; H26 -4.30 -0.27 2.94; N27 -1.82 0.70 2.02; C28 -2.39 1.66 2.96; H29 -3.46 1.84 2.74; H30 -2.29 1.31 4.01; H31 -1.88 2.62 2.85; Ni(s) -0.60 -1.07 -0.02; Ni(s) 0.70 1.34 0.07; Ni(s) 1.92 -1.00 0.12; Ni(s) 3.13 1.14 0.19; Ni(s) -1.78 -3.17 0.10; Ni(s) -3.08 -0.89 0.09; Ni(s) -1.82 1.21 0.14"}}, "notes": ["Whatever has over nine atoms other than H is in a wider cell than the rest. Each energy is taken against its own cell's clean slab.", "In RPBE the reactant lies above the free molecule at this structure, so that method's rates here mean little."], "run_times": ["a search for a fragment's poses with the learned potential PET-MAD (131 atoms): 3,185 s on 16 vCPUs (AMD EPYC).", "a search for a step's saddles with the learned potential PET-MAD (131 atoms): 1,426 s on 16 vCPUs (AMD EPYC).", "rev-vdW-DF2 search for a saddle and its ends in our DFT code, with the learned potential PET-MAD choosing the steps (131 atoms): 4,246 s on 16 vCPUs (Intel Xeon).", "rev-vdW-DF2 relaxation of a slab in our DFT code (100 atoms): 535 s on 16 vCPUs (Intel Xeon).", "rev-vdW-DF2 single point on a slab in our DFT code, with a search for lower electronic states, 3 runs (100 to 131 atoms): 277 to 423 s each on 16 vCPUs (AMD EPYC, Intel Xeon).", "r²SCAN+rVV10 single point on a slab in our DFT code, with a search for lower electronic states, 2 runs (100 to 131 atoms): 543 to 1,573 s each on 16 vCPUs (AMD EPYC, Intel Xeon).", "optB88-vdW single point on a slab in our DFT code, with a search for lower electronic states, 2 runs (100 to 131 atoms): 272 to 340 s each on 16 vCPUs (AMD EPYC).", "RPBE single point on a slab in our DFT code, with a search for lower electronic states, 2 runs (100 to 131 atoms): 229 to 329 s each on 16 vCPUs (AMD EPYC, Intel Xeon).", "searches for saddles and their ends with a learned potential, and not DFT (131 atoms): 16 s on one shared H100.", "rev-vdW-DF2 force constants of an adsorbate by finite differences in our DFT code, 6 runs (131 atoms): 1,237 to 2,129 s each on 16 vCPUs (AMD EPYC)."]}